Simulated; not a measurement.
{"formula": "CuInSeS", "space_group": "Cc", "property": "point defect", "of": {"defect": "Cu vacancy"}, "method": {"name": "DD-RSH-CAM supercell at one k-point, with the atoms held where r²SCAN left them after a search in PBEsol, and corrected for its size", "program": "VASP 6.6.1, with our DFT code for the band gap and the permittivities, and pydefect 0.10.1 for the correction"}, "notes": ["A shallow level's depth isn't the hybrid's own, since the model takes its mass and permittivity from the study in r²SCAN.", "The remaining notes are on the crystal's structure and ground state.", "r²SCAN puts Cu's and Ag's filled d levels too high, so such a compound's gap is typically 0.6 to 1.1 eV too narrow, and can close."], "caution": "Some of these results are doubtful; see the notes after them.", "values": {"host_band_gap_eV": 1.38, "stable_charges": [0, -1], "transition_levels": [{"charges": "0/-1", "above_valence_band_eV": 0.05, "below_conduction_band_eV": 1.33, "kind": "shallow acceptor"}]}, "structure": {"cell": {"a": 8.006, "b": 8.007, "c": 6.958, "beta": 125.06}, "sites": [["Cu", "4a", 0, 0.1088, 0], ["In", "4a", 0.0193, 0.3709, 0.4992], ["Se", "4a", 0.3713, 0.1419, 0.2489], ["S", "4a", 0.401, 0.3873, 0.7497]], "relaxed_in": "r²SCAN", "starting_structure": "a calculated one from the Open Quantum Materials Database"}, "ground_state": {"method": "r²SCAN", "program": "our DFT code", "energy_above_hull_meV_per_atom": 2, "magnetic_order": "none"}, "notes_on_the_results": {"notes": ["Those differ slightly, which adds to the error of any difference between the runs, and can by itself fail a check.", "Charges from +1 to −1 were calculated, in a supercell of 48 atoms whose images lie 10.6 Å apart. There, at one mean-value k-point, away from Γ, VASP relaxed six defect structures with PBEsol, and then, with r²SCAN, the best at each charge that the defect held. A relaxation stops, often at its first step in the second functional, once it is predicted to gain under 4 meV more in the first or 8 meV in the second, and that gain is counted. One that runs out of steps may have up to 50 meV left. The size correction (after Kumagai and Oba) uses a static permittivity of 11.5 to 12.0 by axis, from our DFT code's perturbation theory with r²SCAN. That functional gives this crystal a direct gap of only 0.25 eV, so the permittivity is a rough one, from a coarse k-mesh that avoids the points of high symmetry.", "VASP then ran DD-RSH-CAM on two of the defect's structures and on the perfect cell, with the atoms held. Those are the states that were stable in r²SCAN or might become so, and the hybrid hasn't tested any other charge. The valence-band top is the perfect cell's highest level, moved by r²SCAN's step from its k-point to the true top, and the gap of 1.4 eV is DD-RSH-CAM's by our DFT code. DD-RSH-CAM's share of exact exchange falls from 100% at short range to 10% at long range, which is the inverse of the crystal's electronic permittivity, and is half way between at 0.4 Å. In our tests DD-RSH-CAM gives Cu₂O its measured gap, but makes those of CuCl, CuBr and CuI 0.5 to 0.8 eV too wide.", "As the Fermi level rises through the gap, the defect's charge goes from 0 to −1. (0/−1) is shallow: no deeper state of its hole was found, and a hydrogen-like model with a calculated band mass of 0.51 free-electron masses binds it by roughly 0.05 eV. No positive state was found to be stable in the gap.", "Counting from the valence-band top, the study from r²SCAN's energies, in HSE06's gap of 1.0 eV, has (0/−1) shallow, about 0.05 eV from the valence-band top by a hydrogen-like model.", "At a charge of −1, its 2 nearest S (at first 2.29 Å away) move by under 0.05 Å on average, and its 2 nearest Se (at first 2.45 Å away) move about 0.1 Å inwards.", "In DD-RSH-CAM some of the charge is in a band at a charge of 0, so that state is left out.", "These further numbers aren't settled. A state at a charge of 0 isn't counted, since some of the charge is in a band. If it is counted, then by DD-RSH-CAM's own states, at 0 and −1, (0/−1) lies 0.12 eV above the valence-band top. The energy of so spread a hole depends on the cell. At its one k-point, the perfect crystal's highest filled level lies 0.17 eV below the valence-band top, and the hole gains up to 0.17 eV by exchange with itself."], "on_the_method": {"known_error": "This sort of defect wasn't checked systematically, but donors' levels deeper than 0.1 eV were 0.4 eV from measured ones on average, and anion vacancies' 0.2 eV."}}, "run_times": {"this_property": ["Our DFT code, r²SCAN DFPT permittivity and Born charges with their ground state (8 atoms, 200 k-points, 847-point k-mesh for the density and further k-points of its own for the field's response): 1.8 min on 16 vCPUs (AMD EPYC).", "Our DFT code, RPA@r²SCAN dielectric matrix at one q-point with its ground state (8 atoms, 4 k-points, 762 empty bands, 150 eV screening cutoff): 23 s on 16 vCPUs (Intel Xeon).", "Our DFT code, DD-RSH-CAM single point (8 atoms, 75 k-points): 2.2 min on 16 vCPUs (AMD EPYC).", "Our DFT code, DD-RSH-CAM's screened stand-in single point with band energies (8 atoms, 75 k-points, bands at 1 k-point): 1.9 min on 16 vCPUs (Intel Xeon).", "Our DFT code, r²SCAN single point (8 atoms, 60 k-points): 11 s on 4 vCPUs (AMD EPYC).", "Our DFT code, HSE06 single point with band energies (8 atoms, 75 k-points, bands at 1 k-point): 77 s on 16 vCPUs (AMD EPYC).", "Our DFT code, r²SCAN single point with band energies (8 atoms, 5×5×5 k-mesh, bands at 4 k-points): 16 s on 4 vCPUs (AMD EPYC).", "Our DFT code, r²SCAN DFPT permittivity and Born charges with their ground state (8 atoms, 48 k-points): 2.9 min on 16 vCPUs (AMD EPYC).", "Our DFT code, r²SCAN DFPT Γ-point phonons with their ground state (8 atoms, 48 k-points): 13 min on 16 vCPUs (AMD EPYC).", "pydefect, finite-size charge corrections, 6 runs: 2 s each on 4 vCPUs (AMD EPYC), summing to 12 s.", "Its runs, timed or not, include those on the perfect crystal, and the semilocal search for the defect's structures."]}}